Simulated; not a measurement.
{"property": "energy of a planar fault", "host": "GaAs", "host_structure": "zinc-blende", "fault": "inclusion of four hexagonally stacked layers on (1 1 1)", "series": ["The inclusion of four hexagonally stacked layers on (1 1 1) in zinc-blende crystals", "Planar faults in zinc-blende GaAs"], "definition": "The energy is the excess over the perfect crystal, for each unit of the fault's area. The energy is the whole inclusion's, with both its faces.", "method": "r²SCAN, with plane waves and PAW, in a periodic cell of 32 atoms with no vacuum, and one fault in its 52 Å. The stacking defines the structure, so none was searched for. The atoms and the cell relaxed along the normal, keeping the threefold symmetry. The plane waves faded out smoothly about a cutoff of 390 eV, with Gaussian smearing of 0.01 eV, and energies are taken to zero width. It was relaxed on 7×7×1 k-points, and its energy is on 12×12×1. The DFT code's search for lower electronic states ran on each final structure, and included magnetic ones. HSE06, PBEsol and LDA repeated it as single points on r²SCAN's structures, at 300, 300 and 300 eV. The structures were scaled by 0.999 for PBEsol and 0.989 for LDA, which brings the pure host to that functional's own volume. HSE06 took the coarser mesh, and its energies add r²SCAN's change from that to the finer one. TASK gave band edges alone. There is no spin–orbit coupling, and no vibration or temperature. Neighbours are listed out to 2.99 Å, or to 1.22 times the nearest one's distance if that is more.", "known_errors": "Against measured intrinsic, I2 and single Shockley faults in 20 semiconductors, the median error was 10% (6 mJ/m²) in r²SCAN, 11% in HSE06, 18% in PBEsol and 29% in LDA. r²SCAN missed by a factor of 1.7 to 4.6 in ZnO, where it was low, and in GaN, InN, BeO, ZnS and ZnSe, where it was high. Other stackings' energies weren't checked. Cells half as long again moved 14 faults' energies by 1.2 mJ/m² (0.5%) on average, and at most by 9 (2.5%).", "fault_energy_mJ_per_m2": {"r2SCAN": 109, "HSE06": 93.4, "PBEsol": 101, "LDA": 107}, "agreement": "The methods agree on the sign. They span 15.6, or 15% of their mean size.", "band_edges": {"about": "These are one-electron levels of the repeated cell, with no exciton. Each shift is from the perfect crystal's edge, aligned by the atoms' potentials midway between faults, and a narrowing over the gap means that the bands overlap. r²SCAN looked for the edges at the crystal's valleys and along lines of the plane's zone, and the other functionals took its best k-points, which are in the cell's first two reciprocal vectors. A share is a level's within 7 Å of a fault's middle, where 31% of the atoms lie. A level that the fault binds weakly or repels depends on the faults' spacing, and on the field that their steps of potential leave between them. A shift away from the gap comes from the repetition, and a lone fault has none. Against 12 measured falls of an exciton's energy at stacking faults, HSE06's narrowing had a median error of 23% (0.03 eV). It was within 15% for six of seven faults in 4H-SiC and 78% too large for the (4,1) fault, and 31 to 52% too small in GaN, ZnO and GaAs. Other boundaries' levels weren't checked. Cells half as long again moved five narrowings by 0.02 eV (14%) on average, and more than doubled 3C-SiC's, which is polar.", "HSE06": {"perfect_gap_eV": 1.354, "narrowing_eV": 0.031, "last_filled_level": {"shift_eV": 0.048, "share_near_a_fault": 0.76, "k_in_the_plane": [0.0, 0.0]}, "first_empty_level": {"shift_eV": 0.018, "share_near_a_fault": 0.26, "k_in_the_plane": [0.0, 0.0]}}, "r2SCAN": {"perfect_gap_eV": 0.958, "narrowing_eV": 0.029, "last_filled_level": {"shift_eV": 0.046, "share_near_a_fault": 0.74, "k_in_the_plane": [0.0, 0.0]}, "first_empty_level": {"shift_eV": 0.018, "share_near_a_fault": 0.26, "k_in_the_plane": [0.0, 0.0]}}, "TASK": {"perfect_gap_eV": 1.666, "narrowing_eV": 0.024, "last_filled_level": {"shift_eV": 0.041, "share_near_a_fault": 0.7, "k_in_the_plane": [0.0, 0.0]}, "first_empty_level": {"shift_eV": 0.016, "share_near_a_fault": 0.26, "k_in_the_plane": [0.0, 0.0]}}, "agreement_on_the_narrowing": "The methods agree on the sign. They span 0.007, or 25% of their mean size."}, "rise_in_an_electron's_potential_energy_across_the_fault_towards_the_cation_face_eV": {"r2SCAN": -0.002, "HSE06": 0.008, "PBEsol": -0.005, "LDA": -0.014}, "at_the_fault_r2SCAN": {"energy_for_each_cell_of_the_plane_meV": 94.3, "area_of_that_cell_ang2": 13.91, "on_the_coarser_mesh_mJ_per_m2": 108, "expansion_along_the_normal_ang": 0.068, "before_relaxing_mJ_per_m2": 112, "layers_by_cubic_or_hexagonal_stacking": "cccccchhhhcccccc", "nearest_inequivalent_atoms": [{"element": "As", "height_ang": -3.7, "stacking": "hexagonal", "neighbours_ang": "3 Ga at 2.457, 1 Ga at 2.466", "bader_charge_e": -0.78}, {"element": "Ga", "height_ang": -2.88, "stacking": "hexagonal", "neighbours_ang": "3 As at 2.457, 1 As at 2.464", "bader_charge_e": 0.78}, {"element": "As", "height_ang": -0.41, "stacking": "hexagonal", "neighbours_ang": "3 Ga at 2.457, 1 Ga at 2.464", "bader_charge_e": -0.78}, {"element": "Ga", "height_ang": 0.41, "stacking": "hexagonal", "neighbours_ang": "3 As at 2.457, 1 As at 2.464", "bader_charge_e": 0.78}, {"element": "As", "height_ang": 2.88, "stacking": "hexagonal", "neighbours_ang": "3 Ga at 2.457, 1 Ga at 2.464", "bader_charge_e": -0.78}, {"element": "Ga", "height_ang": 3.7, "stacking": "hexagonal", "neighbours_ang": "3 As at 2.457, 1 As at 2.466", "bader_charge_e": 0.77}]}, "perfect_crystal_r2SCAN": {"space_group": "F-43m (216)", "unstrained_cell_to_which_the_indices_refer": {"a_ang": 5.668, "b_ang": 5.668, "c_ang": 5.668, "alpha": 90.0, "beta": 90.0, "gamma": 90.0}, "bulk_modulus_at_fixed_shape_and_sites_GPa": 72, "unstrained_gap_eV": 0.96, "atoms": [{"element": "As", "neighbours_ang": "4 Ga at 2.454", "bader_charge_e": -0.77}, {"element": "Ga", "neighbours_ang": "4 As at 2.454", "bader_charge_e": 0.77}]}, "structure_r2SCAN": {"space_group": "P3m1 (156)", "cell_ang": [[4.008, 0.0, 0.0], [2.004, 3.471, 0.0], [0.0, 0.0, 52.427]], "atoms_ang": ["Ga 0.000 0.000 -0.035", "As 0.000 0.000 2.420", "Ga 4.008 2.314 3.237", "As 4.008 2.314 5.692", "Ga 2.004 1.157 6.509", "As 2.004 1.157 8.964", "Ga 0.000 0.000 9.781", "As 0.000 0.000 12.236", "Ga 4.008 2.314 13.054", "As 4.008 2.314 15.508", "Ga 2.004 1.157 16.326", "As 2.004 1.157 18.779", "Ga 0.000 0.000 19.603", "As 0.000 0.000 22.069", "Ga 2.004 1.157 22.895", "As 2.004 1.157 25.359", "Ga 0.000 0.000 26.185", "As 0.000 0.000 28.649", "Ga 2.004 1.157 29.476", "As 2.004 1.157 31.941", "Ga 0.000 0.000 32.762", "As 0.000 0.000 35.215", "Ga 4.008 2.314 36.032", "As 4.008 2.314 38.486", "Ga 2.004 1.157 39.304", "As 2.004 1.157 41.758", "Ga 0.000 0.000 42.576", "As 0.000 0.000 45.031", "Ga 4.008 2.314 45.848", "As 4.008 2.314 48.303", "Ga 2.004 1.157 49.120", "As 2.004 1.157 51.575"]}, "run_times": ["r²SCAN relaxation of the perfect crystal, in the DFT code (2 atoms): 9 s on 8 vCPUs (AMD EPYC).", "r²SCAN relaxation of a fault, with single points of it and of the perfect crystal, in the DFT code (32 atoms): 159 s on 16 vCPUs (AMD EPYC).", "HSE06 single points on r²SCAN's structures, in the DFT code (32 atoms): 27 s on one H200.", "PBEsol search for the perfect crystal's volume, in the DFT code (2 atoms): 3 s on 8 vCPUs (AMD EPYC).", "PBEsol single points on r²SCAN's structures, in the DFT code (32 atoms): 105 s on 16 vCPUs (AMD EPYC).", "LDA search for the perfect crystal's volume, in the DFT code (2 atoms): 4 s on 8 vCPUs (AMD EPYC).", "LDA single points on r²SCAN's structures, in the DFT code (32 atoms): 111 s on 16 vCPUs (AMD EPYC).", "TASK single points on r²SCAN's structures, in the DFT code (32 atoms): 204 s on 16 vCPUs (AMD EPYC)."]}